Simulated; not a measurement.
{"film": "amorphous In–Ga oxide (In:Ga = 1:5)", "defect": "one H in an oxygen vacancy", "method": "Plane-wave PAW DFT in VASP 6.6.1, with the potentials In_d, Ga_d_GW, Zn, O and H, at 450 eV, in a periodic amorphous cell of about 72 metal atoms, made self-consistent at the one k-point (¼, ¼, ¼). Each run begins with a rough one in PBEsol, which in a charged cell gives a BRMIX warning, as it starts from neutral atoms. Every run is a single point at a structure that r²SCAN relaxed in our DFT code, in a cell that a learned potential had quenched. A defect's structure is a minimum from a search about one site. It needn't be the lowest there, nor its charge the stable one. The cell has one defect for about 100 O, and a uniform background cancels any charge. Its O are matched to the perfect film's by the least movement, which also names any vacant site, and a distance from the defect is from the nearest of that site and its H. r²SCAN and LAK are meta-GGAs, and HSE06 is a screened hybrid. A shift is a core electron's binding energy, as XPS sees it, less its element's mean in the perfect cell. An initial-state shift has no hole, and is that of the depth of r²SCAN's 1s level, for the metals too. A shift with the hole comes from the cost in total energy of taking an electron from one atom's O 1s, In 3d, Ga 2p or Zn 2p shell and out of the cell, while the valence electrons relax, without spin, and the atoms and the other core electrons are held. That cost less the 1s level's depth is set against its mean over eight O, or two atoms of that metal, drawn at random from the perfect cell, and the difference is added to the initial-state shift. A defect's cell is aligned with the perfect one on the levels of the half of the atoms that lie furthest from the defect. The atoms described are any hydroxyl's O, the nearest metal to any H on metal and, where electrons are trapped, the nearby metal or pair of metals whose spheres gain most s electrons in r²SCAN. Beside an H, those must also match the metals that hold the electrons in our DFT code. If that leaves no O or no metal, the most changed one is added, which is that within 4 Å whose 1s level the defect moves most, up or down. In, Ga and Zn count as bonded to O within 2.65, 2.35 and 2.5 Å, and to H within 2.45, 2.2 and 2.25, and H to O within 1.3.", "film's_making": "The film is modelled by 8 cubic, periodic and stoichiometric cells of 180 atoms, with no surface and no hydrogen of their own. A learned potential cooled each from a melt, at 10 K/ps from 1,900 to 700 K, at no pressure. r²SCAN relaxed the cells to zero pressure, though a cube keeps a shear stress of about 1 GPa, and aged them: it put a vacancy (neutral, and +2) or a proton at each O, or a hydride beside each metal atom, relaxed, undid that and relaxed again, and kept any form that was over 0.04 eV lower with no O–O or metal–metal bond. A wider search can still find lower ones. A sputtered or ALD film isn't made so, and its structure may differ.", "known_errors": "An initial-state shift can have the wrong sign beside a defect: in our first 450 or so defects, r²SCAN's hole added 0.4 to 1.0 eV at a hydroxyl, and took 0.3 to 1.0 eV from a metal with trapped electrons, 0.2 ± 0.1 from a hydride's metal and 0.1 ± 0.2 from an O beside a vacancy. Beside a charged defect that was alone, with no free carriers, the shifts would be roughly 0.2 eV higher for each positive charge and lower for each negative one, which can be 100% of them, and that isn't added. The few drawn atoms leave the zero of the shifts with a hole unsure by about 0.04 eV, or 8% of a shift of 0.5 eV. In five defects' cells, a cutoff of 600 eV or four k-points moved r²SCAN's shifts by at most 0.01 eV, or 2% of their mean size. Between gases, such shifts were within about 5% of those of PySCF with all electrons, though each metal had only two or three gases. No larger cell was tried, and no second code has repeated a film.", "lab_check": "Against hydroxyls' measured O 1s shifts in eight crystalline hydroxides and oxyhydroxides, r²SCAN's were 14% (0.16 eV) off on average, mostly too small, which passes our bar of 25%. LAK's and HSE06's were 12% off. In amorphous InGaZnO₄, ZnGa₂O₄ and ZnAl₂O₄, seven separations of O 1s from a metal's line, less the same in that metal's own oxide, were 92% (0.23 eV) off in r²SCAN, which misses that bar, though the sources themselves scatter by 0.1 to 0.3 eV. The shifts of metal–metal bonds in GaSe and InSe had the right sign and were 33% too small, but are too few for a test. No shift at a vacancy or a hydride was checked.", "series": "XPS shifts: single H atoms in oxygen vacancies in amorphous In–Ga oxide (In:Ga = 1:5)", "cell": {"name": "cell 5, site 119", "atoms_with_no_defect": "In12 Ga60 O108", "side_Å": 12.96, "film's_density_g/cm³": 5.5}, "charge": "+1", "hydrogen_is": "H on metal", "metals_about_the_vacant_site_in_the_perfect_film": "InGa2", "atoms_within_4_Å_of_the_defect_or_described_below,_by_their_numbers_in_this_cell,_xyz_in_Å": "the vacant site: -0.19 0.26 -0.06; H 179: 0.00 0.00 0.00; Ga 69: 1.49 -0.10 0.63; Ga 51: -1.07 1.93 -0.89; In 6: -1.75 -0.59 1.17; O 137: -2.45 0.52 -0.58; O 158: -0.20 -1.41 2.35; O 130: 0.54 2.68 -1.23; O 113: 1.52 0.85 2.24; O 94: 2.71 0.81 -0.46; O 107: -1.22 1.08 2.55; O 161: 2.54 -1.58 0.44; O 117: 0.78 0.40 -3.06; O 122: -1.93 2.93 0.47; O 109: -2.39 -2.33 0.06; Ga 28: 0.18 0.11 3.48; O 128: -1.29 -2.10 -2.59; Ga 65: -0.57 -0.69 -3.56; Ga 61: -1.27 2.91 2.25; In 8: 2.34 1.99 -2.14; O 138: 0.96 -3.35 -1.32; O 172: -1.84 2.72 -2.37; In 11: -3.13 -1.44 -1.70", "atoms": [{"line": "O 1s of atom 137", "is": "the most changed O within 4 Å", "neighbours_(and_how_many_O_each_metal_has)": "Ga at 1.93 Å (4 O), Ga at 1.99 Å (4 O), In at 2.19 Å (5 O), In at 2.36 Å (6 O)", "from_the_defect_Å": 2.33, "in_the_perfect_film": "Ga at 1.81 Å (4 O), In at 2.15 Å (6 O), In at 2.15 Å (6 O)", "moved_from_there_Å": 0.39, "initial-state_shift_in_r²SCAN_eV": 1.28, "of_which_the_change_from_the_perfect_film_eV": 1.38, "shift_with_the_hole_eV": {"r²SCAN": 0.86, "LAK": 0.86, "HSE06": 0.91}}, {"line": "Ga 2p of atom 69", "is": "the nearest metal to an H on metal", "neighbours": "O at 1.84, 1.87 and 1.87 Å; H at 1.62 Å; nearest metal Ga at 2.78 Å", "from_the_defect_Å": 1.62, "in_the_perfect_film": "O at 1.83, 1.85, 1.87 and 1.88 Å; nearest metal Ga at 2.76 Å", "moved_from_there_Å": 0.07, "initial-state_shift_in_r²SCAN_eV": 0.26, "of_which_the_change_from_the_perfect_film_eV": 0.4, "shift_with_the_hole_eV": {"r²SCAN": 0.07, "LAK": 0.06, "HSE06": 0.06}}], "other_atoms_within_4_Å": {"columns": "the atom (and its neighbours), its distance from the defect in Å, its initial-state shift in r²SCAN, and the change in that from the perfect film, in eV", "rows": ["Ga 51 (4 O) 2.06 0.54 0.65", "In 6 (5 O and 1 H, was 6 O) 2.16 0.55 0.65", "O 158 (InGa2) 2.74 0.27 0.17", "O 130 (In2Ga) 2.78 -0.51 0.39", "O 113 (Ga3) 2.84 0.32 0.12", "O 94 (InGa2) 2.86 -0.33 0.12", "O 107 (InGa2) 2.93 -0.07 0.28", "O 161 (Ga3) 3.03 -0.33 0.02", "O 117 (InGa2) 3.15 -0.75 -0.01", "O 122 (Ga3) 3.23 0.58 0.17", "O 109 (In2Ga) 3.34 -0.06 0.35", "Ga 28 (5 O) 3.49 0.12 0.15", "O 128 (InGa2) 3.58 -0.15 0.11", "Ga 65 (4 O) 3.64 -0.17 0.08", "Ga 61 (4 O) 3.68 0.16 0.15", "In 8 (6 O) 3.70 -0.39 0.05", "O 138 (Ga3) 3.73 0.05 -0.01", "O 172 (InGa2) 3.75 -0.16 0.11", "In 11 (6 O) 3.77 0.66 0.49"]}, "initial-state_shifts_in_r²SCAN_of_the_cell's_107_O": {"mean_change_from_the_perfect_film_of_the_13_within_4_Å_eV": 0.25, "greatest_eV": {"here": 1.28, "at_the_same_sites_in_the_perfect_film": 0.7}, "number_over_+0.8_eV": {"here": 1, "at_the_same_sites_in_the_perfect_film": 0}}, "rough_addition_to_the_shifts_beside_the_defect_if_it_were_alone,_with_no_background_or_free_carriers,_as_a_point_charge_in_the_film's_calculated_static_permittivity_eV": 0.22, "mean_seconds_for_one_hole_on_16_vCPUs,_with_the_last_two_starting_from_r²SCAN's_orbitals": {"the start in PBEsol": 300, "r²SCAN": 439, "LAK": 542, "HSE06": 3432}, "run_times": ["r²SCAN ground state, with core levels and field gradients, in VASP, 2 runs (180 atoms): 736 to 891 s each on 16 vCPUs (AMD EPYC).", "single points with a core hole in r²SCAN, then LAK, then HSE06, in VASP, 2 runs (180 atoms): 4,557 to 4,872 s each on 16 vCPUs (AMD EPYC).", "LAK ground state, with core levels and field gradients, in VASP (180 atoms): 947 s on 16 vCPUs (Intel Xeon).", "HSE06 ground state, with core levels and field gradients, in VASP (180 atoms): 3,623 s on 16 vCPUs (AMD EPYC)."]}